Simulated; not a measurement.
{"formula": "NiSnTeO6", "space_group": "P-31c", "property": "magnetic ground state among collinear orders", "method": {"name": "r²SCAN+U (U = 2.4 eV on Ni)", "program": "dft", "known_error": "On oxides and halides with a U in our tests, it told rightly whether a magnet has a net moment or is an antiferromagnet in 158 of 184, missed measured ordered moments by 0.3 μB on average, and gave an order to 10 of 11 that really have none. Its competing phases and elements may have used one too. Put on one zero, their energies agreed within 0.13 meV per atom in nine of ten, but about one magnetic run in fifty ended in another state."}, "notes": ["The moments are spins alone, and a site's is that within a sphere whose radius is about 0.4 of its atom's shortest bond.", "The values with spin–orbit coupling rest on a further run, with no atom moved and the spins started along c. All the others leave it out.", "In our tests on oxides of divalent Mn or Ni, the gap in r²SCAN with a U was mostly too narrow, by up to 1.8 eV."], "caution": "Some of these results are doubtful; see the notes after them.", "structure": {"cell": {"a": 5.073, "c": 8.894}, "sites": [["Ni", "2c", "1/3", "2/3", 0.25], ["Sn", "2b", 0, 0, 0], ["Te", "2d", "2/3", "1/3", 0.25], ["O", "12i", 0.0173, 0.3512, 0.6296]], "relaxed_in": "r²SCAN+U (U = 2.4 eV on Ni)", "starting_structure": "a calculated one from the Alexandria database"}, "values": {"magnetic_order": "antiferromagnetic", "kind_of_order_is_decided_in_this_method": true, "net_moment_μB_per_formula_unit": 0.0, "site_moments_μB": {"Ni": [1.69, -1.69], "O": [0.04, -0.04]}, "with_spin_orbit": {"sizes_of_spin_moments_μB": {"Ni": 1.69}}, "without_it_on_the_same_k_points": {"sizes_of_spin_moments_μB": {"Ni": 1.69}}, "list_of_orders": [{"order": "spins opposed in 2/3 of the Ni–Ni pairs at 5.07 Å and 2/3 at 5.32 Å", "energy_meV_per_magnetic_atom": -0.7}, {"order": "the ground state's order (spins opposed in none of the Ni–Ni pairs at 5.07 Å and all at 5.32 Å)", "energy_meV_per_magnetic_atom": -0.6}, {"order": "spins opposed in 2/3 of the Ni–Ni pairs at 5.07 Å and half at 5.32 Å", "energy_meV_per_magnetic_atom": -0.5}, {"order": "spins opposed in none of the Ni–Ni pairs at 5.07 Å and half at 5.32 Å", "energy_meV_per_magnetic_atom": -0.4}, {"order": "parallel spins", "energy_meV_per_magnetic_atom": 0}]}, "ground_state": {"method": "r²SCAN+U", "program": "dft", "energy_above_hull_meV_per_atom": 40}, "notes_on_the_results": {"notes": ["By their coarse meshes of k-points, the list's energies can be several meV off.", "The lowest orders that were compared lie within 1 meV per magnetic atom of each other, so in this method the crystal would order only below about 10 K, if at all, unless other pairs of spins couple more strongly.", "The crystal lies 40 meV per atom above another structure of this formula, one built by analogy with a form of NiPtTeO₆, in space group P4_2nm.", "Spins are parallel out to 5.07 Å, and opposed in all of the Ni–Ni pairs at 5.32 Å and in all at 7.35 Å. The spins form alternating (001) layers, 4.4 Å apart.", "This is the lowest state found from seven collinear starts. The list's distances and energies, per Ni, are from rougher runs with fewer k-points, on the structure relaxed from parallel spins. With the full k-points, and relaxed only where that promised a gain, this state lies 0.6 meV per Ni below parallel spins. Relaxing this order promised next to no gain, so its structure is the one to which the parallel start relaxed. The order that is lowest in the list has no final run to set against this one, so the pattern of the opposed spins is in doubt. The list leaves out further states, from −0.3 up."]}}